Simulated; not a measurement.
{"formula": "VOF3", "space_group": "Pna2_1", "property": "relaxed structure and formation energy", "method": {"name": "r²SCAN+rVV10", "program": "dft", "known_error": "On layered crystals in our tests, it missed measured formation enthalpies by 0.08 eV per atom and volumes by 1.9% on average; but in 131 F-rich crystals, r²SCAN+rVV10, mostly without a U, made every volume smaller than the measured one, by 6% on average. Its competing phases and elements may have used any of our builds. Put on one zero, their energies agreed within 0.13 meV per atom in nine of ten, but about one magnetic run in fifty ended in another state."}, "notes": ["The hull is built from a list of measured and predicted phases of these elements, in the same method. Most of those were relaxed by a learned potential and then loosely by DFT, which in a few left the potential's cell as it was.", "In our tests the cohesive energies of 22 transition metals missed by 0.4 eV per atom on average, and a compound carries its elements' errors in proportion.", "A label such as F1 counts that element's sites, in the structure's order.", "The formation energy is relative to bcc V, O₂ molecules and F₂ molecules.", "In our tests on thirteen oxides of pentavalent V, the gap in r²SCAN was from 13% narrower than the measured one to 30% wider, and more often wider."], "caution": "Some of these results are doubtful; see the notes after them.", "structure": {"cell": {"a": 9.281, "b": 5.577, "c": 4.804}, "sites": [["V", "4a", 0.2339, 0.0294, 0], ["O", "4a", 0.1763, 0.2357, 0.1933], ["F", "4a", 0.0862, 0.5071, 0.5906], ["F", "4a", 0.0976, -0.0049, 0.754], ["F", "4a", 0.1855, 0.7606, 0.2052]], "relaxed_in": "r²SCAN+rVV10", "before_relaxation": {"source": "a calculated one from the Materials Project", "space_group": "Pna2_1", "cell": {"a": 10.072, "b": 5.65, "c": 4.914}, "sites": [["V", "4a", 0.2402, 0.1148, 0], ["O", "4a", 0.1844, 0.3123, 0.2078], ["F", "4a", 0.0972, 0.5583, 0.6218], ["F", "4a", 0.0994, 0.055, 0.7934], ["F", "4a", 0.1894, 0.8252, 0.2234]]}}, "values": {"formation_energy_eV_per_atom": -2.852, "energy_above_hull_meV_per_atom": 39, "cohesive_energy_eV_per_atom": 4.94, "band_gap_eV": 3.59, "gap_is_direct": false, "least_direct_gap_eV": 3.61, "density_g_per_cm3": 3.31, "volume_Å3_per_atom": 12.43, "magnetic_order": "none", "dimensions_of_bonding": 2, "is_polar": true, "nearest_neighbours_Å": {"V–O": 1.57, "V–F": 1.73}, "neighbours": {"V": "2 O at 1.57 and 2.36 Å and 4 F at 1.73 to 2.06 Å [VO₂F₄ octahedron, uneven bonds, angles 76 to 104°]", "O": "2 V at 1.57 and 2.36 Å (139° apart)", "F1": "1 V at 1.73 Å", "F2": "1 V at 1.74 Å", "F3": "2 V at 1.85 and 2.06 Å (142° apart)"}, "shortest_distances_of_other_pairs_Å": {"V–V": 3.69}, "lowest_mixture_of_other_formulas": [{"formula": "V6O5F19", "space_group": "P1", "share_of_atoms": 0.857, "formation_energy_eV_per_atom": -2.917, "structure_is_from": "the Materials Project"}, {"formula": "V2O3F4", "space_group": "C2/c", "share_of_atoms": 0.129, "formation_energy_eV_per_atom": -2.801, "structure_is_from": "our own calculations"}, {"formula": "O2", "space_group": "C2/m", "share_of_atoms": 0.014, "formation_energy_eV_per_atom": -0.068, "structure_is_from": "the Materials Project"}], "energy_above_that_mixture_meV_per_atom": 10}, "measured": ["Measured on VOF3 (phase not stated): density 2.459 g/cm³ (293 K, pycnometry).", "Measured on VOF3 (P21/c): volume 13.02 Å³/atom (183 K, diffraction)."], "notes_on_the_results": {"notes": ["DFT reaches this structure both by itself and after a learned potential has taken the relaxation's first steps. No distortion of lower symmetry was looked for, except any that an order of spins or orbitals brings, so the crystal may be unstable against one.", "The crystal's relaxation moved far from the starting structure.", "Through its 2 O and 4 F, V shares corners with 4 V (V–F/O–V 139 to 142°).", "The strongest bonds, judged by their lengths, form layers, and the shortest contact between those is O–F at 2.86 Å.", "The crystal lies 39 meV per atom above another structure of this formula, one from our own calculations in space group P2_1/c. That structure has a formation energy of −2.891 eV per atom and 12.7 Å³ per atom, and is listed with 20 atoms in its primitive cell. On its own mesh of k-points, that structure's gap is 3.8 eV in r²SCAN+rVV10.", "Another structure of this formula, one from the Materials Project in space group P2_1/c, lies 22 meV per atom below the crystal.", "No moments survive from a start with parallel spins.", "The band gap is indirect, from a point near k = (0.33, 0.5, 0.28) to the zone-boundary point k = (0.5, 0.5, 0.5). The least direct gap lies at the zone-boundary point k = (0, 0.5, 0.5). Here k is in the reciprocal axes of the conventional cell."]}, "run_times": {"relaxation_and_ground_state": ["The learned potential PET-OMat, first guess at the structure, which DFT may not use (20 atoms): 9 s on 4 vCPUs (AMD EPYC).", "r²SCAN+rVV10 single point, 2 runs (20 atoms, 36 k-points, spin-polarised): 44 to 45 s each on 4 vCPUs (Intel Xeon).", "r²SCAN+rVV10 relaxation, 5 runs (20 atoms): from 9 s (36 k-points, 2 steps) to 32 s (36 k-points, 19 steps) on 16 vCPUs (Intel Xeon), summing to 1.7 min.", "r²SCAN+rVV10 relaxation (20 atoms, 24 k-points, 6 steps): 22 s on 4 vCPUs (Intel Xeon).", "r²SCAN+rVV10 single point with band energies, 2 runs (20 atoms, 36 k-points): 13 s (bands at 34 k-points) and 17 s (bands at 72 k-points) on 16 vCPUs (Intel Xeon).", "Together these used 43 vCPU-minutes."]}}